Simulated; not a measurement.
{"series": "Cl at the O vacancy of amorphous HfO₂ in a stack of amorphous HfO₂ on amorphous SiO₂, by its depth at interface 1, amorphous HfO₂ under amorphous SiO₂", "what_changes": "its depth, and with it the local bonds and strain, which differ from site to site", "about": "These values are gathered from the members' own records, and the series may have further members that aren't given here. A pair of members is compared in the methods that have both. The methods disagree on it if two put it in opposite orders, each by more than any stated margin, and it's otherwise too close to tell if one is within that margin. Signs are counted likewise. A percentage is null where the mean size is within the margin. Agreement between methods doesn't show that they're right.", "quantities": [{"quantity": "the binding energy against the free atoms or radicals, in eV, with the Fermi level at mid-gap in amorphous HfO₂", "methods_and_checks": ["Plane-wave PAW DFT, with waves that fade out about a cutoff of 510 eV and end at 561, the one k-point (¼, ¼, ¼) and 0.01 eV of Gaussian smearing. The meta-GGA r²SCAN and the screened hybrid HSE06 each relaxed all the atoms, at a fixed lattice. The learned potential PET-MAD proposed the forms. Each defect is in its lowest held charge, and a group such as OH is whole unless a note says otherwise. A layer's band edges are calculated apart, in the same functional on a k-mesh, and lined up by the potential at its inner atoms. They are the bulk material's, and lack a thin layer's confinement, though a monolayer's are those of the lone sheet. A crystal's have r²SCAN's shift from spin–orbit coupling, which nothing else has, and a glass's lie in the tails of its bands. Against 10 measured activation energies of H₂'s reaction with dangling bonds and of the H's loss, with zero-point terms, HSE06 was 0.35 eV off on average (16% of their size). That missed our marks, but beat predicting no change between like cases. The others' mean misses were: HISS 0.36 eV (17%), r²SCAN 0.39 eV (18%). At the Si and Ge of a channel, its barriers counted from H₂ in the gas were on average 0.33 eV too low (21%), and its energies to free an H atom 0.48 eV too high (18%). Some of the measured barriers count from H₂ dissolved in the oxide, which could move that first error by 0.1 eV (6%) either way. Those are all in Si, SiGe, SiC or SiO₂, and no other material's, passivant's or step's energy was checked. r²SCAN's anharmonic X–H stretches were on average 2.6% from 12 measured ones, some of them on free surfaces. That failed our check, as it did no better between like cases than predicting no change. Against 10 measured levels of dangling bonds at Si and SiC under SiO₂, HSE06 was 0.58 eV off on average (28% of the gap). That failed our check, as it did no better between like cases than predicting no change. On Si its +1/0 levels were on average 0.31 eV too low (28%), and its 0/−1 levels 0.13 eV too high (12%). On SiC those of a C adatom over a second-layer C, which may not be the measured centre, were 2.01 eV too high (62%). Against 46 measured levels of main-group defects in bulk crystals, placed in the middle of such stacks' channels, HSE06 gave a value for 43, and was 0.13 eV off on average (7% of the gap). That missed our marks, but beat predicting no change between like cases. Against 24 measured levels of transition metals placed likewise, HSE06 was 0.18 eV off on average (13% of the gap). That passed our check. Against 9 measured levels in insulators, which are less surely assigned, HSE06 gave a value for 7, and was 0.54 eV off on average (8% of the insulator's calculated gap), mostly too low. That missed our marks, but beat predicting no change between like cases. Against 36 measured valence offsets at insulators, HSE06 was 0.73 eV off on average (36% of their size), mostly too low. That missed our marks, but beat predicting no change between like cases. HSE06's isotropic hyperfine couplings were a median of 22% from 9 measured ones. That missed our marks, but beat predicting no change between like cases. For amorphous HfO₂ on amorphous SiO₂, the HSE06 barrier for holes from amorphous HfO₂ into amorphous SiO₂, as a mean over its interfaces, is 0.37 eV (36%) under the median of 2 laboratories' measurements."], "members": [{"member": "at a depth of 1.2 Å (O222, which was bonded to three Hf)", "note": "At mid-gap HSE06 has the charge +2 when bare, and +1 with the passivant. Bare: In r²SCAN charge +2 lies 0.79 eV lower, by its relaxation alone, once the defect has moved to a site nearby, which isn't counted here. With the passivant: In HSE06's charge +1 the stack has rebonded well beyond the defect, and an atom over 5 Å away has moved by over 1 Å. Its energy and levels include that rearrangement."}, {"member": "at a depth of 2.7 Å (O80, which was bonded to three Hf)", "note": "At mid-gap HSE06 has the charge +2 when bare, and +1 with the passivant. Bare: In HSE06's charge +2 and +1 the atoms that have moved or rebonded reach nearly or right across the cell, so that form may need its own periodic images. Bare: In HSE06's charge +2 the stack has rebonded well beyond the defect, and an atom over 5 Å away has moved by over 1 Å. Its energy and levels include that rearrangement. With the passivant: In HSE06's charge +3 the stack's own anions have bonded to each other (O79–O224), which takes two holes. A level that makes such a bond may be the stack's own, and the search reaches it beside only some defects."}, {"member": "at a depth of 5.5 Å (O189, which was bonded to three Hf)", "note": "At mid-gap HSE06 has the charge +2 when bare, and +1 with the passivant. With the passivant: In HSE06 these atoms have left their sites in the clean stack, by up to 1.7 Å: in charge +3 and −1, Cl226. The energies and levels of such a charge include that rearrangement. With the passivant: In charge −1 the atoms ended in different forms in HSE06 and r²SCAN, so part of their difference is one of structure.", "HSE06": 3.1, "HISS": 3.07, "r²SCAN": 3.59}]}, {"quantity": "the energy that passivation takes up, in eV, with atoms exchanged with their elements and the Fermi level at mid-gap in amorphous HfO₂", "methods_and_checks": ["Plane-wave PAW DFT, with waves that fade out about a cutoff of 510 eV and end at 561, the one k-point (¼, ¼, ¼) and 0.01 eV of Gaussian smearing. The meta-GGA r²SCAN and the screened hybrid HSE06 each relaxed all the atoms, at a fixed lattice. The learned potential PET-MAD proposed the forms. Each defect is in its lowest held charge, and a group such as OH is whole unless a note says otherwise. A layer's band edges are calculated apart, in the same functional on a k-mesh, and lined up by the potential at its inner atoms. They are the bulk material's, and lack a thin layer's confinement, though a monolayer's are those of the lone sheet. A crystal's have r²SCAN's shift from spin–orbit coupling, which nothing else has, and a glass's lie in the tails of its bands. Against 10 measured activation energies of H₂'s reaction with dangling bonds and of the H's loss, with zero-point terms, HSE06 was 0.35 eV off on average (16% of their size). That missed our marks, but beat predicting no change between like cases. The others' mean misses were: HISS 0.36 eV (17%), r²SCAN 0.39 eV (18%). At the Si and Ge of a channel, its barriers counted from H₂ in the gas were on average 0.33 eV too low (21%), and its energies to free an H atom 0.48 eV too high (18%). Some of the measured barriers count from H₂ dissolved in the oxide, which could move that first error by 0.1 eV (6%) either way. Those are all in Si, SiGe, SiC or SiO₂, and no other material's, passivant's or step's energy was checked. r²SCAN's anharmonic X–H stretches were on average 2.6% from 12 measured ones, some of them on free surfaces. That failed our check, as it did no better between like cases than predicting no change. Against 10 measured levels of dangling bonds at Si and SiC under SiO₂, HSE06 was 0.58 eV off on average (28% of the gap). That failed our check, as it did no better between like cases than predicting no change. On Si its +1/0 levels were on average 0.31 eV too low (28%), and its 0/−1 levels 0.13 eV too high (12%). On SiC those of a C adatom over a second-layer C, which may not be the measured centre, were 2.01 eV too high (62%). Against 46 measured levels of main-group defects in bulk crystals, placed in the middle of such stacks' channels, HSE06 gave a value for 43, and was 0.13 eV off on average (7% of the gap). That missed our marks, but beat predicting no change between like cases. Against 24 measured levels of transition metals placed likewise, HSE06 was 0.18 eV off on average (13% of the gap). That passed our check. Against 9 measured levels in insulators, which are less surely assigned, HSE06 gave a value for 7, and was 0.54 eV off on average (8% of the insulator's calculated gap), mostly too low. That missed our marks, but beat predicting no change between like cases. Against 36 measured valence offsets at insulators, HSE06 was 0.73 eV off on average (36% of their size), mostly too low. That missed our marks, but beat predicting no change between like cases. HSE06's isotropic hyperfine couplings were a median of 22% from 9 measured ones. That missed our marks, but beat predicting no change between like cases. For amorphous HfO₂ on amorphous SiO₂, the HSE06 barrier for holes from amorphous HfO₂ into amorphous SiO₂, as a mean over its interfaces, is 0.37 eV (36%) under the median of 2 laboratories' measurements."], "members": [{"member": "at a depth of 1.2 Å (O222, which was bonded to three Hf)", "note": "At mid-gap HSE06 has the charge +2 when bare, and +1 with the passivant. Bare: In r²SCAN charge +2 lies 0.79 eV lower, by its relaxation alone, once the defect has moved to a site nearby, which isn't counted here. With the passivant: In HSE06's charge +1 the stack has rebonded well beyond the defect, and an atom over 5 Å away has moved by over 1 Å. Its energy and levels include that rearrangement."}, {"member": "at a depth of 2.7 Å (O80, which was bonded to three Hf)", "note": "At mid-gap HSE06 has the charge +2 when bare, and +1 with the passivant. Bare: In HSE06's charge +2 and +1 the atoms that have moved or rebonded reach nearly or right across the cell, so that form may need its own periodic images. Bare: In HSE06's charge +2 the stack has rebonded well beyond the defect, and an atom over 5 Å away has moved by over 1 Å. Its energy and levels include that rearrangement. With the passivant: In HSE06's charge +3 the stack's own anions have bonded to each other (O79–O224), which takes two holes. A level that makes such a bond may be the stack's own, and the search reaches it beside only some defects.", "HSE06": -0.6}, {"member": "at a depth of 5.5 Å (O189, which was bonded to three Hf)", "note": "At mid-gap HSE06 has the charge +2 when bare, and +1 with the passivant. With the passivant: In HSE06 these atoms have left their sites in the clean stack, by up to 1.7 Å: in charge +3 and −1, Cl226. The energies and levels of such a charge include that rearrangement. With the passivant: In charge −1 the atoms ended in different forms in HSE06 and r²SCAN, so part of their difference is one of structure.", "HSE06": -1.8, "HISS": -1.86, "r²SCAN": -2.29}]}, {"quantity": "the level +1/0 with the passivant, in eV over the valence edge of amorphous HfO₂", "methods_and_checks": ["Plane-wave PAW DFT, with waves that fade out about a cutoff of 510 eV and end at 561, the one k-point (¼, ¼, ¼) and 0.01 eV of Gaussian smearing. The meta-GGA r²SCAN and the screened hybrid HSE06 each relaxed all the atoms, at a fixed lattice. The learned potential PET-MAD proposed the forms. Each defect is in its lowest held charge, and a group such as OH is whole unless a note says otherwise. A layer's band edges are calculated apart, in the same functional on a k-mesh, and lined up by the potential at its inner atoms. They are the bulk material's, and lack a thin layer's confinement, though a monolayer's are those of the lone sheet. A crystal's have r²SCAN's shift from spin–orbit coupling, which nothing else has, and a glass's lie in the tails of its bands. Against 10 measured activation energies of H₂'s reaction with dangling bonds and of the H's loss, with zero-point terms, HSE06 was 0.35 eV off on average (16% of their size). That missed our marks, but beat predicting no change between like cases. The others' mean misses were: HISS 0.36 eV (17%), r²SCAN 0.39 eV (18%). At the Si and Ge of a channel, its barriers counted from H₂ in the gas were on average 0.33 eV too low (21%), and its energies to free an H atom 0.48 eV too high (18%). Some of the measured barriers count from H₂ dissolved in the oxide, which could move that first error by 0.1 eV (6%) either way. Those are all in Si, SiGe, SiC or SiO₂, and no other material's, passivant's or step's energy was checked. r²SCAN's anharmonic X–H stretches were on average 2.6% from 12 measured ones, some of them on free surfaces. That failed our check, as it did no better between like cases than predicting no change. Against 10 measured levels of dangling bonds at Si and SiC under SiO₂, HSE06 was 0.58 eV off on average (28% of the gap). That failed our check, as it did no better between like cases than predicting no change. On Si its +1/0 levels were on average 0.31 eV too low (28%), and its 0/−1 levels 0.13 eV too high (12%). On SiC those of a C adatom over a second-layer C, which may not be the measured centre, were 2.01 eV too high (62%). Against 46 measured levels of main-group defects in bulk crystals, placed in the middle of such stacks' channels, HSE06 gave a value for 43, and was 0.13 eV off on average (7% of the gap). That missed our marks, but beat predicting no change between like cases. Against 24 measured levels of transition metals placed likewise, HSE06 was 0.18 eV off on average (13% of the gap). That passed our check. Against 9 measured levels in insulators, which are less surely assigned, HSE06 gave a value for 7, and was 0.54 eV off on average (8% of the insulator's calculated gap), mostly too low. That missed our marks, but beat predicting no change between like cases. Against 36 measured valence offsets at insulators, HSE06 was 0.73 eV off on average (36% of their size), mostly too low. That missed our marks, but beat predicting no change between like cases. HSE06's isotropic hyperfine couplings were a median of 22% from 9 measured ones. That missed our marks, but beat predicting no change between like cases. For amorphous HfO₂ on amorphous SiO₂, the HSE06 barrier for holes from amorphous HfO₂ into amorphous SiO₂, as a mean over its interfaces, is 0.37 eV (36%) under the median of 2 laboratories' measurements."], "members": [{"member": "at a depth of 1.2 Å (O222, which was bonded to three Hf)", "note": "In HSE06 these two charges are never the lowest together. Bare: In r²SCAN charge +2 lies 0.79 eV lower, by its relaxation alone, once the defect has moved to a site nearby, which isn't counted here. With the passivant: In HSE06's charge +1 the stack has rebonded well beyond the defect, and an atom over 5 Å away has moved by over 1 Å. Its energy and levels include that rearrangement.", "HSE06": 4.98, "HISS": 5.61, "TASK": 4.72, "r²SCAN": 4.07}, {"member": "at a depth of 2.7 Å (O80, which was bonded to three Hf)", "note": "Bare: In HSE06's charge +2 the stack has rebonded well beyond the defect, and an atom over 5 Å away has moved by over 1 Å. Its energy and levels include that rearrangement. With the passivant: In HSE06's charge +3 the stack's own anions have bonded to each other (O79–O224), which takes two holes. A level that makes such a bond may be the stack's own, and the search reaches it beside only some defects.", "HSE06": 4.49, "HISS": 5.14, "TASK": 4.07, "r²SCAN": 3.68}, {"member": "at a depth of 5.5 Å (O189, which was bonded to three Hf)", "note": "With the passivant: In HSE06 these atoms have left their sites in the clean stack, by up to 1.7 Å: in charge +3 and −1, Cl226. The energies and levels of such a charge include that rearrangement. With the passivant: In charge −1 the atoms ended in different forms in HSE06 and r²SCAN, so part of their difference is one of structure.", "HSE06": 4.92, "HISS": 5.55, "TASK": 4.58, "r²SCAN": 4.09}], "agreement": {"margin": 0.05, "HISS against HSE06": {"on_each_member's_sign": {"agree": 3, "disagree": 0}, "on_each_pair's_order": {"agree": 3, "disagree": 0}, "mean_difference": 0.637, "mean_absolute_difference_as_percent_of_the_mean_size": 13.3, "mean_absolute_difference_in_changes_between_members_as_percent_of_their_mean_size": 4.1}, "TASK against HSE06": {"on_each_member's_sign": {"agree": 3, "disagree": 0}, "on_each_pair's_order": {"agree": 3, "disagree": 0}, "mean_difference": -0.34, "mean_absolute_difference_as_percent_of_the_mean_size": 7.1, "mean_absolute_difference_in_changes_between_members_as_percent_of_their_mean_size": 32.7}, "r²SCAN against HSE06": {"on_each_member's_sign": {"agree": 3, "disagree": 0}, "on_each_pair's_order": {"agree": 2, "disagree": 0, "too_close_to_tell": 1}, "mean_difference": -0.85, "mean_absolute_difference_as_percent_of_the_mean_size": 17.7, "mean_absolute_difference_in_changes_between_members_as_percent_of_their_mean_size": 20.4}}}, {"quantity": "the level 0/−1 with the passivant, in eV over the valence edge of amorphous HfO₂", "methods_and_checks": ["Plane-wave PAW DFT, with waves that fade out about a cutoff of 510 eV and end at 561, the one k-point (¼, ¼, ¼) and 0.01 eV of Gaussian smearing. The meta-GGA r²SCAN and the screened hybrid HSE06 each relaxed all the atoms, at a fixed lattice. The learned potential PET-MAD proposed the forms. Each defect is in its lowest held charge, and a group such as OH is whole unless a note says otherwise. A layer's band edges are calculated apart, in the same functional on a k-mesh, and lined up by the potential at its inner atoms. They are the bulk material's, and lack a thin layer's confinement, though a monolayer's are those of the lone sheet. A crystal's have r²SCAN's shift from spin–orbit coupling, which nothing else has, and a glass's lie in the tails of its bands. Against 10 measured activation energies of H₂'s reaction with dangling bonds and of the H's loss, with zero-point terms, HSE06 was 0.35 eV off on average (16% of their size). That missed our marks, but beat predicting no change between like cases. The others' mean misses were: HISS 0.36 eV (17%), r²SCAN 0.39 eV (18%). At the Si and Ge of a channel, its barriers counted from H₂ in the gas were on average 0.33 eV too low (21%), and its energies to free an H atom 0.48 eV too high (18%). Some of the measured barriers count from H₂ dissolved in the oxide, which could move that first error by 0.1 eV (6%) either way. Those are all in Si, SiGe, SiC or SiO₂, and no other material's, passivant's or step's energy was checked. r²SCAN's anharmonic X–H stretches were on average 2.6% from 12 measured ones, some of them on free surfaces. That failed our check, as it did no better between like cases than predicting no change. Against 10 measured levels of dangling bonds at Si and SiC under SiO₂, HSE06 was 0.58 eV off on average (28% of the gap). That failed our check, as it did no better between like cases than predicting no change. On Si its +1/0 levels were on average 0.31 eV too low (28%), and its 0/−1 levels 0.13 eV too high (12%). On SiC those of a C adatom over a second-layer C, which may not be the measured centre, were 2.01 eV too high (62%). Against 46 measured levels of main-group defects in bulk crystals, placed in the middle of such stacks' channels, HSE06 gave a value for 43, and was 0.13 eV off on average (7% of the gap). That missed our marks, but beat predicting no change between like cases. Against 24 measured levels of transition metals placed likewise, HSE06 was 0.18 eV off on average (13% of the gap). That passed our check. Against 9 measured levels in insulators, which are less surely assigned, HSE06 gave a value for 7, and was 0.54 eV off on average (8% of the insulator's calculated gap), mostly too low. That missed our marks, but beat predicting no change between like cases. Against 36 measured valence offsets at insulators, HSE06 was 0.73 eV off on average (36% of their size), mostly too low. That missed our marks, but beat predicting no change between like cases. HSE06's isotropic hyperfine couplings were a median of 22% from 9 measured ones. That missed our marks, but beat predicting no change between like cases. For amorphous HfO₂ on amorphous SiO₂, the HSE06 barrier for holes from amorphous HfO₂ into amorphous SiO₂, as a mean over its interfaces, is 0.37 eV (36%) under the median of 2 laboratories' measurements."], "members": [{"member": "at a depth of 1.2 Å (O222, which was bonded to three Hf)", "note": "In HSE06 these two charges are never the lowest together. Bare: In r²SCAN charge +2 lies 0.79 eV lower, by its relaxation alone, once the defect has moved to a site nearby, which isn't counted here. With the passivant: In HSE06's charge +1 the stack has rebonded well beyond the defect, and an atom over 5 Å away has moved by over 1 Å. Its energy and levels include that rearrangement.", "HSE06": 4.7, "HISS": 5.4, "TASK": 4.4, "r²SCAN": 3.92}, {"member": "at a depth of 2.7 Å (O80, which was bonded to three Hf)", "note": "Bare: In HSE06's charge +2 the stack has rebonded well beyond the defect, and an atom over 5 Å away has moved by over 1 Å. Its energy and levels include that rearrangement. With the passivant: In HSE06's charge +3 the stack's own anions have bonded to each other (O79–O224), which takes two holes. A level that makes such a bond may be the stack's own, and the search reaches it beside only some defects.", "HSE06": 4.82, "HISS": 5.59, "TASK": 4.42, "r²SCAN": 4.06}, {"member": "at a depth of 5.5 Å (O189, which was bonded to three Hf)", "note": "With the passivant: In HSE06 these atoms have left their sites in the clean stack, by up to 1.7 Å: in charge +3 and −1, Cl226. The energies and levels of such a charge include that rearrangement. With the passivant: In charge −1 the atoms ended in different forms in HSE06 and r²SCAN, so part of their difference is one of structure.", "HSE06": 5.08, "HISS": 5.83, "TASK": 4.24, "r²SCAN": 4.29}], "agreement": {"margin": 0.05, "HISS against HSE06": {"on_each_member's_sign": {"agree": 3, "disagree": 0}, "on_each_pair's_order": {"agree": 3, "disagree": 0}, "mean_difference": 0.74, "mean_absolute_difference_as_percent_of_the_mean_size": 15.2, "mean_absolute_difference_in_changes_between_members_as_percent_of_their_mean_size": 18.4}, "TASK against HSE06": {"on_each_member's_sign": {"agree": 3, "disagree": 0}, "on_each_pair's_order": {"agree": 0, "disagree": 2, "too_close_to_tell": 1}, "mean_difference": -0.513, "mean_absolute_difference_as_percent_of_the_mean_size": 10.5, "mean_absolute_difference_in_changes_between_members_as_percent_of_their_mean_size": 142.1}, "r²SCAN against HSE06": {"on_each_member's_sign": {"agree": 3, "disagree": 0}, "on_each_pair's_order": {"agree": 3, "disagree": 0}, "mean_difference": -0.777, "mean_absolute_difference_as_percent_of_the_mean_size": 16.0, "mean_absolute_difference_in_changes_between_members_as_percent_of_their_mean_size": 7.9}}}, {"quantity": "the level +3/+2 with the passivant, in eV over the valence edge of amorphous HfO₂", "methods_and_checks": ["Plane-wave PAW DFT, with waves that fade out about a cutoff of 510 eV and end at 561, the one k-point (¼, ¼, ¼) and 0.01 eV of Gaussian smearing. The meta-GGA r²SCAN and the screened hybrid HSE06 each relaxed all the atoms, at a fixed lattice. The learned potential PET-MAD proposed the forms. Each defect is in its lowest held charge, and a group such as OH is whole unless a note says otherwise. A layer's band edges are calculated apart, in the same functional on a k-mesh, and lined up by the potential at its inner atoms. They are the bulk material's, and lack a thin layer's confinement, though a monolayer's are those of the lone sheet. A crystal's have r²SCAN's shift from spin–orbit coupling, which nothing else has, and a glass's lie in the tails of its bands. Against 10 measured activation energies of H₂'s reaction with dangling bonds and of the H's loss, with zero-point terms, HSE06 was 0.35 eV off on average (16% of their size). That missed our marks, but beat predicting no change between like cases. The others' mean misses were: HISS 0.36 eV (17%), r²SCAN 0.39 eV (18%). At the Si and Ge of a channel, its barriers counted from H₂ in the gas were on average 0.33 eV too low (21%), and its energies to free an H atom 0.48 eV too high (18%). Some of the measured barriers count from H₂ dissolved in the oxide, which could move that first error by 0.1 eV (6%) either way. Those are all in Si, SiGe, SiC or SiO₂, and no other material's, passivant's or step's energy was checked. r²SCAN's anharmonic X–H stretches were on average 2.6% from 12 measured ones, some of them on free surfaces. That failed our check, as it did no better between like cases than predicting no change. Against 10 measured levels of dangling bonds at Si and SiC under SiO₂, HSE06 was 0.58 eV off on average (28% of the gap). That failed our check, as it did no better between like cases than predicting no change. On Si its +1/0 levels were on average 0.31 eV too low (28%), and its 0/−1 levels 0.13 eV too high (12%). On SiC those of a C adatom over a second-layer C, which may not be the measured centre, were 2.01 eV too high (62%). Against 46 measured levels of main-group defects in bulk crystals, placed in the middle of such stacks' channels, HSE06 gave a value for 43, and was 0.13 eV off on average (7% of the gap). That missed our marks, but beat predicting no change between like cases. Against 24 measured levels of transition metals placed likewise, HSE06 was 0.18 eV off on average (13% of the gap). That passed our check. Against 9 measured levels in insulators, which are less surely assigned, HSE06 gave a value for 7, and was 0.54 eV off on average (8% of the insulator's calculated gap), mostly too low. That missed our marks, but beat predicting no change between like cases. Against 36 measured valence offsets at insulators, HSE06 was 0.73 eV off on average (36% of their size), mostly too low. That missed our marks, but beat predicting no change between like cases. HSE06's isotropic hyperfine couplings were a median of 22% from 9 measured ones. That missed our marks, but beat predicting no change between like cases. For amorphous HfO₂ on amorphous SiO₂, the HSE06 barrier for holes from amorphous HfO₂ into amorphous SiO₂, as a mean over its interfaces, is 0.37 eV (36%) under the median of 2 laboratories' measurements."], "members": [{"member": "at a depth of 2.7 Å (O80, which was bonded to three Hf)", "note": "In HSE06 these two charges are never the lowest together. Bare: In HSE06's charge +2 the stack has rebonded well beyond the defect, and an atom over 5 Å away has moved by over 1 Å. Its energy and levels include that rearrangement. With the passivant: In HSE06's charge +3 the stack's own anions have bonded to each other (O79–O224), which takes two holes. A level that makes such a bond may be the stack's own, and the search reaches it beside only some defects.", "HSE06": 1.04, "HISS": 1.52, "TASK": -0.18, "r²SCAN": 0.11}, {"member": "at a depth of 5.5 Å (O189, which was bonded to three Hf)", "note": "In HSE06 these two charges are never the lowest together. With the passivant: In HSE06 these atoms have left their sites in the clean stack, by up to 1.7 Å: in charge +3 and −1, Cl226. The energies and levels of such a charge include that rearrangement. With the passivant: In charge −1 the atoms ended in different forms in HSE06 and r²SCAN, so part of their difference is one of structure.", "HSE06": 1.15, "HISS": 1.62, "TASK": 0.0}], "agreement": {"margin": 0.05, "HISS against HSE06": {"on_each_member's_sign": {"agree": 2, "disagree": 0}, "on_each_pair's_order": {"agree": 1, "disagree": 0}, "mean_difference": 0.475, "mean_absolute_difference_as_percent_of_the_mean_size": 43.4, "mean_absolute_difference_in_changes_between_members_as_percent_of_their_mean_size": 9.1}, "TASK against HSE06": {"on_each_member's_sign": {"agree": 0, "disagree": 1, "too_close_to_tell": 1}, "on_each_pair's_order": {"agree": 1, "disagree": 0}, "mean_difference": -1.19, "mean_absolute_difference_as_percent_of_the_mean_size": 108.2, "mean_absolute_difference_in_changes_between_members_as_percent_of_their_mean_size": 63.6}}}, {"quantity": "the level +3/+1 with the passivant, in eV over the valence edge of amorphous HfO₂", "methods_and_checks": ["Plane-wave PAW DFT, with waves that fade out about a cutoff of 510 eV and end at 561, the one k-point (¼, ¼, ¼) and 0.01 eV of Gaussian smearing. The meta-GGA r²SCAN and the screened hybrid HSE06 each relaxed all the atoms, at a fixed lattice. The learned potential PET-MAD proposed the forms. Each defect is in its lowest held charge, and a group such as OH is whole unless a note says otherwise. A layer's band edges are calculated apart, in the same functional on a k-mesh, and lined up by the potential at its inner atoms. They are the bulk material's, and lack a thin layer's confinement, though a monolayer's are those of the lone sheet. A crystal's have r²SCAN's shift from spin–orbit coupling, which nothing else has, and a glass's lie in the tails of its bands. Against 10 measured activation energies of H₂'s reaction with dangling bonds and of the H's loss, with zero-point terms, HSE06 was 0.35 eV off on average (16% of their size). That missed our marks, but beat predicting no change between like cases. The others' mean misses were: HISS 0.36 eV (17%), r²SCAN 0.39 eV (18%). At the Si and Ge of a channel, its barriers counted from H₂ in the gas were on average 0.33 eV too low (21%), and its energies to free an H atom 0.48 eV too high (18%). Some of the measured barriers count from H₂ dissolved in the oxide, which could move that first error by 0.1 eV (6%) either way. Those are all in Si, SiGe, SiC or SiO₂, and no other material's, passivant's or step's energy was checked. r²SCAN's anharmonic X–H stretches were on average 2.6% from 12 measured ones, some of them on free surfaces. That failed our check, as it did no better between like cases than predicting no change. Against 10 measured levels of dangling bonds at Si and SiC under SiO₂, HSE06 was 0.58 eV off on average (28% of the gap). That failed our check, as it did no better between like cases than predicting no change. On Si its +1/0 levels were on average 0.31 eV too low (28%), and its 0/−1 levels 0.13 eV too high (12%). On SiC those of a C adatom over a second-layer C, which may not be the measured centre, were 2.01 eV too high (62%). Against 46 measured levels of main-group defects in bulk crystals, placed in the middle of such stacks' channels, HSE06 gave a value for 43, and was 0.13 eV off on average (7% of the gap). That missed our marks, but beat predicting no change between like cases. Against 24 measured levels of transition metals placed likewise, HSE06 was 0.18 eV off on average (13% of the gap). That passed our check. Against 9 measured levels in insulators, which are less surely assigned, HSE06 gave a value for 7, and was 0.54 eV off on average (8% of the insulator's calculated gap), mostly too low. That missed our marks, but beat predicting no change between like cases. Against 36 measured valence offsets at insulators, HSE06 was 0.73 eV off on average (36% of their size), mostly too low. That missed our marks, but beat predicting no change between like cases. HSE06's isotropic hyperfine couplings were a median of 22% from 9 measured ones. That missed our marks, but beat predicting no change between like cases. For amorphous HfO₂ on amorphous SiO₂, the HSE06 barrier for holes from amorphous HfO₂ into amorphous SiO₂, as a mean over its interfaces, is 0.37 eV (36%) under the median of 2 laboratories' measurements."], "members": [{"member": "at a depth of 2.7 Å (O80, which was bonded to three Hf)", "note": "Bare: In HSE06's charge +2 the stack has rebonded well beyond the defect, and an atom over 5 Å away has moved by over 1 Å. Its energy and levels include that rearrangement. With the passivant: In HSE06's charge +3 the stack's own anions have bonded to each other (O79–O224), which takes two holes. A level that makes such a bond may be the stack's own, and the search reaches it beside only some defects.", "HSE06": 0.78, "HISS": 1.23, "TASK": -0.2, "r²SCAN": 0.0}, {"member": "at a depth of 5.5 Å (O189, which was bonded to three Hf)", "note": "With the passivant: In HSE06 these atoms have left their sites in the clean stack, by up to 1.7 Å: in charge +3 and −1, Cl226. The energies and levels of such a charge include that rearrangement. With the passivant: In charge −1 the atoms ended in different forms in HSE06 and r²SCAN, so part of their difference is one of structure.", "HSE06": 0.82, "HISS": 1.26, "TASK": -0.05}], "agreement": {"margin": 0.05, "HISS against HSE06": {"on_each_member's_sign": {"agree": 2, "disagree": 0}, "on_each_pair's_order": {"agree": 0, "disagree": 0, "too_close_to_tell": 1}, "mean_difference": 0.445, "mean_absolute_difference_as_percent_of_the_mean_size": 55.6, "mean_absolute_difference_in_changes_between_members_as_percent_of_their_mean_size": null}, "TASK against HSE06": {"on_each_member's_sign": {"agree": 0, "disagree": 1, "too_close_to_tell": 1}, "on_each_pair's_order": {"agree": 0, "disagree": 0, "too_close_to_tell": 1}, "mean_difference": -0.925, "mean_absolute_difference_as_percent_of_the_mean_size": 115.6, "mean_absolute_difference_in_changes_between_members_as_percent_of_their_mean_size": null}}}, {"quantity": "the level +2/+1 with the passivant, in eV over the valence edge of amorphous HfO₂", "methods_and_checks": ["Plane-wave PAW DFT, with waves that fade out about a cutoff of 510 eV and end at 561, the one k-point (¼, ¼, ¼) and 0.01 eV of Gaussian smearing. The meta-GGA r²SCAN and the screened hybrid HSE06 each relaxed all the atoms, at a fixed lattice. The learned potential PET-MAD proposed the forms. Each defect is in its lowest held charge, and a group such as OH is whole unless a note says otherwise. A layer's band edges are calculated apart, in the same functional on a k-mesh, and lined up by the potential at its inner atoms. They are the bulk material's, and lack a thin layer's confinement, though a monolayer's are those of the lone sheet. A crystal's have r²SCAN's shift from spin–orbit coupling, which nothing else has, and a glass's lie in the tails of its bands. Against 10 measured activation energies of H₂'s reaction with dangling bonds and of the H's loss, with zero-point terms, HSE06 was 0.35 eV off on average (16% of their size). That missed our marks, but beat predicting no change between like cases. The others' mean misses were: HISS 0.36 eV (17%), r²SCAN 0.39 eV (18%). At the Si and Ge of a channel, its barriers counted from H₂ in the gas were on average 0.33 eV too low (21%), and its energies to free an H atom 0.48 eV too high (18%). Some of the measured barriers count from H₂ dissolved in the oxide, which could move that first error by 0.1 eV (6%) either way. Those are all in Si, SiGe, SiC or SiO₂, and no other material's, passivant's or step's energy was checked. r²SCAN's anharmonic X–H stretches were on average 2.6% from 12 measured ones, some of them on free surfaces. That failed our check, as it did no better between like cases than predicting no change. Against 10 measured levels of dangling bonds at Si and SiC under SiO₂, HSE06 was 0.58 eV off on average (28% of the gap). That failed our check, as it did no better between like cases than predicting no change. On Si its +1/0 levels were on average 0.31 eV too low (28%), and its 0/−1 levels 0.13 eV too high (12%). On SiC those of a C adatom over a second-layer C, which may not be the measured centre, were 2.01 eV too high (62%). Against 46 measured levels of main-group defects in bulk crystals, placed in the middle of such stacks' channels, HSE06 gave a value for 43, and was 0.13 eV off on average (7% of the gap). That missed our marks, but beat predicting no change between like cases. Against 24 measured levels of transition metals placed likewise, HSE06 was 0.18 eV off on average (13% of the gap). That passed our check. Against 9 measured levels in insulators, which are less surely assigned, HSE06 gave a value for 7, and was 0.54 eV off on average (8% of the insulator's calculated gap), mostly too low. That missed our marks, but beat predicting no change between like cases. Against 36 measured valence offsets at insulators, HSE06 was 0.73 eV off on average (36% of their size), mostly too low. That missed our marks, but beat predicting no change between like cases. HSE06's isotropic hyperfine couplings were a median of 22% from 9 measured ones. That missed our marks, but beat predicting no change between like cases. For amorphous HfO₂ on amorphous SiO₂, the HSE06 barrier for holes from amorphous HfO₂ into amorphous SiO₂, as a mean over its interfaces, is 0.37 eV (36%) under the median of 2 laboratories' measurements."], "members": [{"member": "at a depth of 2.7 Å (O80, which was bonded to three Hf)", "note": "In HSE06 these two charges are never the lowest together. Bare: In HSE06's charge +2 the stack has rebonded well beyond the defect, and an atom over 5 Å away has moved by over 1 Å. Its energy and levels include that rearrangement. With the passivant: In HSE06's charge +3 the stack's own anions have bonded to each other (O79–O224), which takes two holes. A level that makes such a bond may be the stack's own, and the search reaches it beside only some defects.", "HSE06": 0.53, "HISS": 0.94, "TASK": -0.22, "r²SCAN": -0.11}, {"member": "at a depth of 5.5 Å (O189, which was bonded to three Hf)", "note": "In HSE06 these two charges are never the lowest together. With the passivant: In HSE06 these atoms have left their sites in the clean stack, by up to 1.7 Å: in charge +3 and −1, Cl226. The energies and levels of such a charge include that rearrangement. With the passivant: In charge −1 the atoms ended in different forms in HSE06 and r²SCAN, so part of their difference is one of structure.", "HSE06": 0.49, "HISS": 0.9, "TASK": -0.09, "r²SCAN": -0.06}], "agreement": {"margin": 0.05, "HISS against HSE06": {"on_each_member's_sign": {"agree": 2, "disagree": 0}, "on_each_pair's_order": {"agree": 0, "disagree": 0, "too_close_to_tell": 1}, "mean_difference": 0.41, "mean_absolute_difference_as_percent_of_the_mean_size": 80.4, "mean_absolute_difference_in_changes_between_members_as_percent_of_their_mean_size": null}, "TASK against HSE06": {"on_each_member's_sign": {"agree": 0, "disagree": 2}, "on_each_pair's_order": {"agree": 0, "disagree": 0, "too_close_to_tell": 1}, "mean_difference": -0.665, "mean_absolute_difference_as_percent_of_the_mean_size": 130.4, "mean_absolute_difference_in_changes_between_members_as_percent_of_their_mean_size": null}, "r²SCAN against HSE06": {"on_each_member's_sign": {"agree": 0, "disagree": 2}, "on_each_pair's_order": {"agree": 0, "disagree": 0, "too_close_to_tell": 1}, "mean_difference": -0.595, "mean_absolute_difference_as_percent_of_the_mean_size": 116.7, "mean_absolute_difference_in_changes_between_members_as_percent_of_their_mean_size": null}}}]}